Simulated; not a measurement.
{"formula": "Ra2InSbO6", "space_group": "Fm-3m", "property": "spin–orbit splittings at the band edges", "method": {"name": "r²SCAN with spin–orbit coupling", "program": "dft", "known_error": "In our tests on 11 semiconductors with no atom heavier than tellurium, r²SCAN's split-off energies were typically 5% under the measured ones (in Carrier and Wei, arXiv:cond-mat/0403409), while its gaps are usually too narrow, and its spin splittings have had only one test against measurement (Sakano et al., arXiv:1205.3005)."}, "notes": ["The bands, and so the gap, were made self-consistent with spin–orbit coupling, with no atom moved.", "The crystal has an inversion, which with time reversal keeps every level twofold, so no band's spins are split.", "The remaining notes are on the crystal's structure and ground state.", "Nearly all the compounds of Ra from which the hull is built are copies of like elements' compounds, so a missing competing phase is likelier than usual.", "The gap of an oxide of Zn, Cd, In or tetravalent Sn in r²SCAN is often half the real one."], "values": {"r²SCAN_gap_without_the_coupling_eV": 1.23, "r²SCAN_gap_with_the_coupling_eV": 1.23, "valence_top_at": "Γ", "conduction_bottom_at": "Γ", "valence_split_off_energy_eV": 0.018, "valence_spin_splitting_meV": 0, "valence_spin_splitting_coefficient_α_eV_Å": 0, "conduction_spin_splitting_meV": 0, "conduction_spin_splitting_coefficient_α_eV_Å": 0}, "structure": {"cell": {"a": 8.392}, "sites": [["Ra", "8c", 0.25, 0.25, 0.25], ["In", "4a", 0, 0, 0], ["Sb", "4b", 0.5, 0.5, 0.5], ["O", "24e", 0.2607, 0, 0]], "relaxed_in": "r²SCAN", "starting_structure": "a guess, made by putting other elements into another crystal's structure, with its cell estimated from like compounds, by learned potentials and a fit to DFT's volumes"}, "ground_state": {"method": "r²SCAN", "program": "dft", "energy_above_hull_meV_per_atom": 0, "magnetic_order": "none"}, "notes_on_the_results": {"notes": ["Without the coupling, the valence edge at Γ is a threefold level. With it, the edge there is fourfold, counting spins, and a twofold level lies 18 meV lower, which is the split-off energy.", "Without the coupling, the conduction edge isn't a threefold level that lies clear of the other bands, so it gets no split-off energy."]}, "run_times": {"this_property": ["r²SCAN+SOC single point with band energies (10 atoms, 4×4×4 k-mesh, with a search for the band edges over many further k-points): 45 s on 16 vCPUs (Intel Xeon)."]}}